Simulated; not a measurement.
{"series": "Core levels of the products of the adsorption of oxidants on bare Ir(111)", "what_changes": "the oxidant", "about": "These values are gathered from the members' own records, and the series may have further members that aren't given here. A pair of members is compared in the methods that have both. The methods disagree on it if two put it in opposite orders, each by more than any stated margin, and it's otherwise too close to tell if one is within that margin. Signs are counted likewise. A percentage is null where the mean size is within the margin. Agreement between methods doesn't show that they're right.", "quantities": [{"quantity": "O 1s binding energy from the Fermi level, in eV", "methods_and_checks": ["Plane-wave PAW DFT in VASP 6.6.1, as the difference of total energies with and without a core hole, corrected on a surface for the hole's periodic images. Each functional takes the same structure, which r²SCAN+rVV10 in our DFT code relaxed, mostly from a learned potential's proposal. Each element's binding energies are tied to one measured line, so the functionals' agreement on their size shows little, and it's their changes between members that test them. The runs have a frozen core, and on our test molecules r²SCAN's 2p shifts of Al, Si, P and S were on average 6 to 7% larger than all-electron PySCF's, by up to 0.6 eV, and some metals' were off by as large a share or more. A small shift whose initial- and final-state parts nearly cancel can be off by a larger one. A member with unlike atoms of an element gives the sort that its note names. Unless the quantity names an element, that atom can be of another element from one member to the next, as the one that binds comes first. Outside metals each face has its own zero, its vacuum level, so a change of binding energy between faces includes that of their potentials, and spectra wouldn't show it as it stands. Members can differ in their site and coverage, and their own records have the known errors."], "members": [{"member": "H2O2", "note": "1s of O, bonded to 3 Ir of the surface", "r²SCAN": 530.34, "RPBE": 530.47, "PBEsol": 530.69}, {"member": "O3", "note": "1s of O, bonded to 3 Ir of the surface; its own record has a doubt", "r²SCAN": 530.13, "RPBE": 530.29, "PBEsol": 530.52}, {"member": "N2O", "note": "1s of O, bonded to 3 Ir of the surface", "r²SCAN": 530.13, "RPBE": 530.28, "PBEsol": 530.49}], "agreement": {"margin": 0.1, "all methods": {"on_each_member's_sign": {"agree": 3, "disagree": 0}, "on_each_pair's_order": {"agree": 2, "disagree": 0, "too_close_to_tell": 1}}, "RPBE against r²SCAN": {"on_each_member's_sign": {"agree": 3, "disagree": 0}, "on_each_pair's_order": {"agree": 2, "disagree": 0, "too_close_to_tell": 1}, "mean_difference": 0.147, "mean_absolute_difference_as_percent_of_the_mean_size": 0.0, "mean_absolute_difference_in_changes_between_members_as_percent_of_their_mean_size": 14.3}, "PBEsol against r²SCAN": {"on_each_member's_sign": {"agree": 3, "disagree": 0}, "on_each_pair's_order": {"agree": 2, "disagree": 0, "too_close_to_tell": 1}, "mean_difference": 0.367, "mean_absolute_difference_as_percent_of_the_mean_size": 0.1, "mean_absolute_difference_in_changes_between_members_as_percent_of_their_mean_size": 19.0}}}, {"quantity": "shift of the named atom's line from the free molecule's, in eV", "methods_and_checks": ["Plane-wave PAW DFT in VASP 6.6.1, as the difference of total energies with and without a core hole, corrected on a surface for the hole's periodic images. Each functional takes the same structure, which r²SCAN+rVV10 in our DFT code relaxed, mostly from a learned potential's proposal. Each element's binding energies are tied to one measured line, so the functionals' agreement on their size shows little, and it's their changes between members that test them. The runs have a frozen core, and on our test molecules r²SCAN's 2p shifts of Al, Si, P and S were on average 6 to 7% larger than all-electron PySCF's, by up to 0.6 eV, and some metals' were off by as large a share or more. A small shift whose initial- and final-state parts nearly cancel can be off by a larger one. A member with unlike atoms of an element gives the sort that its note names. Unless the quantity names an element, that atom can be of another element from one member to the next, as the one that binds comes first. Outside metals each face has its own zero, its vacuum level, so a change of binding energy between faces includes that of their potentials, and spectra wouldn't show it as it stands. Members can differ in their site and coverage, and their own records have the known errors."], "members": [{"member": "H2O2", "note": "1s of O, bonded to 3 Ir of the surface; counted from free H2O2's O bonded to H and O", "r²SCAN": -4.98, "RPBE": -5.02, "PBEsol": -4.64}, {"member": "O3", "note": "1s of O, bonded to 3 Ir of the surface; counted from free O3's O bonded to O; its own record has a doubt", "r²SCAN": -6.05, "RPBE": -5.93, "PBEsol": -5.61}, {"member": "N2O", "note": "1s of O, bonded to 3 Ir of the surface; counted from free N2O's O bonded to N", "r²SCAN": -6.11, "RPBE": -6.01, "PBEsol": -5.68}], "agreement": {"margin": 0.1, "all methods": {"on_each_member's_sign": {"agree": 3, "disagree": 0}, "on_each_pair's_order": {"agree": 2, "disagree": 0, "too_close_to_tell": 1}}, "RPBE against r²SCAN": {"on_each_member's_sign": {"agree": 3, "disagree": 0}, "on_each_pair's_order": {"agree": 2, "disagree": 0, "too_close_to_tell": 1}, "mean_difference": 0.06, "mean_absolute_difference_as_percent_of_the_mean_size": 1.5, "mean_absolute_difference_in_changes_between_members_as_percent_of_their_mean_size": 14.2}, "PBEsol against r²SCAN": {"on_each_member's_sign": {"agree": 3, "disagree": 0}, "on_each_pair's_order": {"agree": 2, "disagree": 0, "too_close_to_tell": 1}, "mean_difference": 0.403, "mean_absolute_difference_as_percent_of_the_mean_size": 7.1, "mean_absolute_difference_in_changes_between_members_as_percent_of_their_mean_size": 8.8}}}, {"quantity": "shift from the substrate's own line, of a surface atom that the species has changed, in eV", "methods_and_checks": ["Plane-wave PAW DFT in VASP 6.6.1, as the difference of total energies with and without a core hole, corrected on a surface for the hole's periodic images. Each functional takes the same structure, which r²SCAN+rVV10 in our DFT code relaxed, mostly from a learned potential's proposal. Each element's binding energies are tied to one measured line, so the functionals' agreement on their size shows little, and it's their changes between members that test them. The runs have a frozen core, and on our test molecules r²SCAN's 2p shifts of Al, Si, P and S were on average 6 to 7% larger than all-electron PySCF's, by up to 0.6 eV, and some metals' were off by as large a share or more. A small shift whose initial- and final-state parts nearly cancel can be off by a larger one. A member with unlike atoms of an element gives the sort that its note names. Unless the quantity names an element, that atom can be of another element from one member to the next, as the one that binds comes first. Outside metals each face has its own zero, its vacuum level, so a change of binding energy between faces includes that of their potentials, and spectra wouldn't show it as it stands. Members can differ in their site and coverage, and their own records have the known errors."], "members": [{"member": "H2O2", "note": "4f7/2 of surface Ir bonded to 9 Ir, and to O of the species", "r²SCAN": -0.23, "RPBE": -0.23, "PBEsol": -0.22}, {"member": "O3", "note": "4f7/2 of surface Ir bonded to 9 Ir, and to O of the species; its own record has a doubt", "r²SCAN": -0.23, "RPBE": -0.22, "PBEsol": -0.2}, {"member": "N2O", "note": "4f7/2 of surface Ir bonded to 9 Ir, and to N of the species", "r²SCAN": 0.08, "RPBE": 0.07, "PBEsol": 0.07}], "agreement": {"margin": 0.1, "all methods": {"on_each_member's_sign": {"agree": 2, "disagree": 0, "too_close_to_tell": 1}, "on_each_pair's_order": {"agree": 2, "disagree": 0, "too_close_to_tell": 1}}, "RPBE against r²SCAN": {"on_each_member's_sign": {"agree": 2, "disagree": 0, "too_close_to_tell": 1}, "on_each_pair's_order": {"agree": 2, "disagree": 0, "too_close_to_tell": 1}, "mean_difference": 0.0, "mean_absolute_difference_as_percent_of_the_mean_size": 3.7, "mean_absolute_difference_in_changes_between_members_as_percent_of_their_mean_size": 6.5}, "PBEsol against r²SCAN": {"on_each_member's_sign": {"agree": 2, "disagree": 0, "too_close_to_tell": 1}, "on_each_pair's_order": {"agree": 2, "disagree": 0, "too_close_to_tell": 1}, "mean_difference": 0.01, "mean_absolute_difference_as_percent_of_the_mean_size": 9.3, "mean_absolute_difference_in_changes_between_members_as_percent_of_their_mean_size": 12.9}}}]}